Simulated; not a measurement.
{"formula": "Ca6Sn2NS", "space_group": "Fm-3m", "property": "orbital make-up of the electronic states", "method": {"name": "r²SCAN+rVV10, with Löwdin's projections of the states", "program": "our DFT code", "known_error": "In our tests on 61 crystals, our DFT code and VASP agreed within 0.05 eV on a centre and 1 point on a share nine times in ten, but another choice of orbitals often changes a share by 10 to 60% of itself, and typically moves a centre by 0.1 eV, or by 0.3 for an early metal's d and 0.7 for a metal's p."}, "notes": ["Our DFT code projects the states on free atoms' orbitals, made orthogonal by Löwdin's method, and our own script averages over energy, so counts and shares are approximate.", "A shell's centre is the mean energy of the middle 80% of its filled states, over all its element's atoms, and its marks are the means around their 10% and 90% points. Its count includes its share of the bonds, so a formally empty shell has one too.", "What a shell has below the lowest energy that is counted, as in the 2s bands of N, O and F, is left out, so its count can be short.", "Energies are from the Fermi level, and states are counted down to −12 eV, or −17 for Sn 5s. A shell may have gaps between its marks, so its centre is a mean and needn't be a level. Weight in a distant band can pull a mark far out, and the centre too.", "Densities of states are of both spins, and are converged to about 5%, except beside narrow peaks and in dips. Those at the Fermi level are averaged over about 0.1 eV, so beside a steep edge they take in its tail.", "The rest of the states lies in shells that aren't named, such as most elements' outer s, or in no orbital, as between the atoms. Most metals' empty p shells aren't projected on, so their neighbours' counts and shares take in part of that weight.", "The empty d shell of Ca is projected on for the shares, and not for the counts.", "The d shell of Ca is wide enough to take in part of the neighbours' states, so its weight at the Fermi level can be too high.", "These states are calculated without spin–orbit coupling, which would split Sn 5p."], "structure": {"cell": {"a": 10.122}, "sites": [["Ca", "24e", 0.2346, 0, 0], ["Sn", "8c", 0.25, 0.25, 0.25], ["N", "4a", 0, 0, 0], ["S", "4b", 0.5, 0.5, 0.5]], "relaxed_in": "r²SCAN+rVV10", "starting_structure": "a calculated one from the Alexandria database"}, "values": {"filled_shells": {"Sn 5s": {"electrons_per_atom": 1.7, "centre_eV": -6.3, "lower_mark_eV": -6.6, "upper_mark_eV": -5.2}, "Sn 5p": {"electrons_per_atom": 4.2, "centre_eV": -0.76, "lower_mark_eV": -1.8, "upper_mark_eV": -0.1}, "N 2p": {"electrons_per_atom": 4.9, "centre_eV": -2.08, "lower_mark_eV": -2.5, "upper_mark_eV": -1.3}, "S 3p": {"electrons_per_atom": 5.4, "centre_eV": -3.82, "lower_mark_eV": -4.1, "upper_mark_eV": -2.5}}, "states_at_the_fermi_level_per_eV_per_atom": 0.57, "mean_states_per_eV_per_atom_in_ranges_from_the_fermi_level": {"−1.5 to 0 eV": 0.68, "−0.3 to 0 eV": 0.84, "0 to 0.3 eV": 0.26, "0 to 1.5 eV": 0.075}, "shares_at_the_fermi_level_percent": {"Sn 5p": 59, "Ca 3d": 36, "N 2p": 1, "S 3p": 1, "the rest": 3}, "states_at_the_fermi_level_per_eV_per_atom_of_its_element": {"Ca 3d": 0.34, "Sn 5s": 0.007, "Sn 5p": 1.7, "N 2p": 0.055, "S 3p": 0.044}}, "ground_state": {"method": "r²SCAN+rVV10", "program": "our DFT code", "energy_above_hull_meV_per_atom": 29, "magnetic_order": "none"}, "notes_on_the_results": {"notes": ["Within 1.5 eV of the Fermi level the density of states, per eV and atom and averaged over about 0.1 eV, is highest (0.89) at −1.05 eV. It stays above half of that from −1.33 to +0.08 eV. Unaveraged, it is under 0.002, as in a gap or a very light band, from about +0.79 to +1.19 eV."]}, "run_times": {"this_property": ["Our DFT code, r²SCAN+rVV10 single point with density of states, 2 runs (10 atoms, 6×6×6 k-mesh, 11×11×11 k-mesh for the density of states): 12 to 14 s each on 16 vCPUs (AMD EPYC).", "Of these, the runs added for the analysis of the shells (methods run: r²SCAN+rVV10) used 3.2 vCPU-minutes.", "Of these, the runs added for the analysis of the Fermi level (methods run: r²SCAN+rVV10) used 3.7 vCPU-minutes.", "A calculation may also rest on runs that weren't added for it."]}}